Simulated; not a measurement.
{"formula": "La7Co2In2", "space_group": "Cmmm", "property": "relaxed structure and formation energy", "method": {"name": "r²SCAN", "program": "dft", "known_error": "On alloys and other crystals with few anions or none in our tests, it missed measured formation enthalpies by 0.05 eV per atom and volumes by 1.5% on average. Its competing phases and elements may have used any of our builds. Put on one zero, their energies agreed within 0.13 meV per atom in nine of ten, but about one magnetic run in fifty ended in another state."}, "notes": ["A learned potential took the relaxation's first steps, and DFT finished it. No distortion of lower symmetry was looked for, except any that an order of spins or orbitals brings, so the crystal may be unstable against one.", "The hull is built from a list of measured and predicted phases of these elements, in the same method. Most of those were relaxed by a learned potential and then loosely by DFT, which in a few left the potential's cell as it was.", "In our tests the cohesive energies of 22 transition metals missed by 0.4 eV per atom on average, and a compound carries its elements' errors in proportion.", "The states at the Fermi level are averaged over about 0.1 eV.", "A label such as La1 counts that element's sites, in the structure's order.", "The formation energy is relative to double hcp La, ferromagnetic fcc Co (lower in r²SCAN than its usual form) and tetragonal In.", "Our list of phases has no other structure of this formula, so none was compared.", "r²SCAN puts the magnetic metals Cr, Fe and Co too low in energy beside many of their compounds, so one that has been made can seem unstable, most of all where that element is among its competing phases. In our tests, the formation energies of CoSb, Co₂P, Zr₂Co, HfCo₂, FeGe, FeSi and Cr₃Si lay about 0.1 to 0.2 eV per atom above measured ones, but those of Pt's alloys with Cr or Fe (CrPt₃, FePt, FePt₃ and Fe₃Pt) lay about as far below."], "structure": {"cell": {"a": 8.168, "b": 11.691, "c": 7.202}, "sites": [["La", "2a", 0, 0, 0], ["La", "4l", 0, 0.5, 0.2261], ["La", "8m", 0.25, 0.25, 0.2401], ["Co", "4i", 0, 0.2846, 0], ["In", "4h", 0.1716, 0, 0.5]], "relaxed_in": "r²SCAN", "before_relaxation": {"source": "a calculated one from the Alexandria database", "space_group": "Cmmm", "cell": {"a": 8.189, "b": 11.641, "c": 7.239}, "sites": [["La", "2a", 0, 0, 0], ["La", "4l", 0, 0.5, 0.2251], ["La", "8m", 0.25, 0.25, 0.2431], ["Co", "4i", 0, 0.2846, 0], ["In", "4h", 0.1732, 0, 0.5]]}}, "values": {"formation_energy_eV_per_atom": -0.197, "energy_above_hull_meV_per_atom": 119, "cohesive_energy_eV_per_atom": 3.99, "band_gap_eV": 0.0, "states_at_fermi_level_per_eV_per_atom": 1.01, "unenhanced_sommerfeld_coefficient_mJ_per_K2_per_mol_of_atoms": 2.38, "density_g_per_cm3": 6.37, "volume_Å3_per_atom": 31.26, "magnetic_order": "none", "dimensions_of_bonding": 3, "is_polar": false, "nearest_neighbours_Å": {"La–Co": 2.71, "In–In": 2.8}, "neighbours": {"La1": "2 Co at 3.33 Å (180° apart), 4 In at 3.86 Å and 8 La at 3.96 Å", "La2": "2 Co at 3.00 Å, 6 La (1 at 3.26, 4 at 3.57 and 1 at 3.95 Å) and 2 In at 3.33 Å", "La3": "2 Co at 2.71 Å (101° apart), 6 La at 3.46 to 3.96 Å and 2 In at 3.53 Å", "Co": "7 La (4 at 2.71, 2 at 3.00 and 1 at 3.33 Å)", "In": "1 In at 2.80 Å and 8 La (2 at 3.33, 4 at 3.53 and 2 at 3.86 Å)"}, "lowest_mixture_of_other_formulas": [{"formula": "La8CoIn3", "space_group": "P6_3mc", "share_of_atoms": 0.727, "formation_energy_eV_per_atom": -0.41, "structure_is_by_analogy": true}, {"formula": "LaCo", "space_group": "P6_3/mmc", "share_of_atoms": 0.222, "formation_energy_eV_per_atom": -0.07, "structure_is_from": "our own calculations"}, {"formula": "La4Co", "space_group": "I4_1/amd", "share_of_atoms": 0.051, "formation_energy_eV_per_atom": -0.05, "structure_is_from": "Alexandria"}], "energy_above_that_mixture_meV_per_atom": 119}, "notes_on_the_results": {"notes": ["No lower state came from starting with parallel or opposed spins."]}, "run_times": {"relaxation_and_ground_state": ["The learned potential PET-OMat, first guess at the structure, which DFT may not use (11 atoms): 15 s on 4 vCPUs (Intel Xeon).", "r²SCAN single point, 2 runs (11 atoms): 37 s (144 k-points, light settings) and 55 s (36 k-points, spin-polarised) on 4 vCPUs (Intel Xeon).", "r²SCAN single point, 11 runs (11 atoms): from 10 s (288 k-points) to 47 s (144 k-points, spin-polarised, light settings) on 16 vCPUs, summing to 5.5 min.", "r²SCAN relaxation (11 atoms, 128 k-points, 5 steps): 50 s on 16 vCPUs (Intel Xeon).", "r²SCAN single point with band energies (11 atoms, 144 k-points, bands at 124 k-points): 24 s on 16 vCPUs (AMD EPYC).", "Together these used 1.9 vCPU-hours."]}}